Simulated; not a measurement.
{"formula": "PuP2S6", "space_group": "P4_2/m", "property": "relaxed structure and formation energy", "method": {"name": "r²SCAN+rVV10", "program": "dft", "known_error": "On compounds of Pa to Cm in our tests, with or without rVV10, it missed over 50 measured formation enthalpies by 0.07 to 0.08 eV per atom and 147 volumes by 2.2% on average."}, "notes": ["A learned potential took the relaxation's first steps, and DFT finished it. No distortion of lower symmetry was looked for, except any that an order of spins or orbitals brings, so the crystal may be unstable against one.", "The values with spin–orbit coupling rest on a further run, with no atom moved and the spins started along c. All the others leave it out. With Pa to Cm we haven't tested the coupling's effect on the formation energy against measurement, and it can differ much between functionals and between programs.", "The hull is built from a list of measured and predicted phases of these elements, in the same method. Most of those were relaxed by a learned potential and then loosely by DFT, which in a few left the potential's cell as it was.", "In our tests the cohesive energies of Th to Cm missed by up to 1 eV per atom.", "The density takes Pu's mass number as 244.", "A label such as S1 counts that element's sites, in the structure's order.", "Our list of phases has no other structure of this formula, so none was compared.", "A partly filled 5f shell has several states in r²SCAN, and a calculation can end in one that is up to 0.1 eV per atom above the lowest, with another gap and another ranking of the magnetic orders.", "The moments on plutonium are the spins alone, without the orbital moment, which opposes the spin and is usually as large or larger. The real moments on plutonium, and their order, may be quite different, or they may vanish. With five 5f electrons plutonium's real moment is about 1 μB at most, and with six it is zero, so a larger spin here doesn't mean a larger real moment.", "Plutonium has no stable isotope, so this crystal is radioactive.", "r²SCAN+rVV10 can choose the wrong magnetic order, or give one to a crystal that really has none."], "caution": "Some of these results are doubtful; see the notes after them.", "values": {"formation_energy_eV_per_atom": -0.811, "energy_above_hull_meV_per_atom": 0, "cohesive_energy_eV_per_atom": 4.06, "band_gap_eV": 0.67, "gap_is_direct": true, "least_direct_gap_eV": 0.67, "density_g_per_cm3": 3.64, "volume_Å3_per_atom": 25.26, "magnetic_order": "antiferromagnetic", "kind_of_order_is_decided_in_this_method": true, "net_moment_μB_per_formula_unit": 0.0, "formation_energy_with_spin_orbit_eV_per_atom": -0.819, "band_gap_with_spin_orbit_eV": 0.69, "dimensions_of_bonding": 3, "is_polar": false, "nearest_neighbours_Å": {"P–S": 2.01, "Pu–S": 2.74}, "neighbours": {"Pu": "8 S (4 at 2.74 and 4 at 2.97 Å) [PuS₈ triangular dodecahedron]", "P": "3 S (2 at 2.01 and 1 at 2.04 Å) and 1 P at 2.24 Å", "S1": "1 P at 2.04 Å and 2 Pu at 2.97 Å", "S2": "1 P at 2.01 Å and 1 Pu at 2.74 Å"}, "lowest_mixture_of_other_formulas": [{"formula": "PuPS4", "space_group": "P2_1/c", "share_of_atoms": 0.606, "formation_energy_eV_per_atom": -1.097, "structure_is_by_analogy": true}, {"formula": "P4S7", "space_group": "P2_1/c", "share_of_atoms": 0.222, "formation_energy_eV_per_atom": -0.223, "structure_is_from": "the Materials Project"}, {"formula": "Pu(P2S6)2", "space_group": "I4_1/a", "share_of_atoms": 0.172, "formation_energy_eV_per_atom": -0.536, "structure_is_by_analogy": true}], "energy_above_that_mixture_meV_per_atom": -5}, "structure": {"cell": {"a": 6.832, "c": 9.743}, "sites": [["Pu", "2e", 0, 0, 0.25], ["P", "4j", 0.0602, 0.3476, 0], ["S", "4j", 0.1808, 0.8276, 0], ["S", "8k", 0.2186, 0.3177, 0.1725]], "relaxed_in": "r²SCAN+rVV10", "before_relaxation": {"source": "a guess, made by putting other elements into another crystal's structure, and relaxing or resizing it with learned potentials", "space_group": "P4_2/m", "cell": {"a": 6.959, "c": 9.733}, "sites": [["Pu", "2e", 0, 0, 0.25], ["P", "4j", 0.0598, 0.3487, 0], ["S", "4j", 0.1734, 0.8259, 0], ["S", "8k", 0.2115, 0.3204, 0.1733]]}}, "notes_on_the_results": {"notes": ["Through its 8 S, Pu shares edges with 2 Pu and 4 P. Through its 3 S, P shares edges with 2 Pu.", "The formation energy is relative to distorted δ-Pu (not its usual form, antiferromagnetic in r²SCAN+rVV10, unlike the real metal), black P (measured enthalpies usually start from red P or else from white P, which lies higher) and orthorhombic S₈.", "The relaxed crystal is itself among the listed phases, one built by analogy with a form of UP₂S₆.", "In its magnetic order, a distortion strains the crystal by up to 1.5% and shifts atoms by up to 0.04 Å, which is averaged out in the structure that is given.", "Its gap is called direct or indirect in the zone of the magnetic cell, which is twice as large as the crystal's primitive cell and folds its bands. r²SCAN puts the filled 5f levels of plutonium too high and the empty ones too low, so the real gap may be much wider than r²SCAN's.", "Spin–orbit coupling changes the gap by at most a third, and on average narrows the direct gaps by under a third of the least one, so the bands are taken not to be inverted by it."]}, "run_times": {"relaxation_and_ground_state": ["The learned potential PET-OMat, first guess at the structure, which DFT may not use (18 atoms): 7 s on 4 vCPUs (AMD EPYC).", "r²SCAN+rVV10 single point, 21 runs (spin-polarised): from 10 s (18 atoms, 54 k-points, light settings) to 4.4 min (36 atoms, 64 k-points) on 16 vCPUs, summing to 25 min.", "r²SCAN+rVV10 relaxation, 3 runs (spin-polarised): from 2.9 min (18 atoms, 36 k-points, 9 steps) to 4.2 min (36 atoms, 18 k-points, 10 steps) on 16 vCPUs, summing to 11 min.", "r²SCAN+rVV10 single point with band energies, 3 runs (36 atoms, spin-polarised): from 77 s (64 k-points, bands at 18 k-points) to 3.4 min (64 k-points, bands at 63 k-points) on 16 vCPUs, summing to 6.3 min.", "r²SCAN+rVV10+SOC single point with band energies, 2 runs (36 atoms, 16 k-points): 21 min (bands at 14 k-points) and 2.2 h (with a search for the band edges over many further k-points) on 16 vCPUs (Intel Xeon).", "Together these used 51 vCPU-hours."]}}